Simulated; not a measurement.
{"formula": "LiSbO3", "space_group": "Pnna", "property": "Seebeck coefficient against doping and temperature", "of": {"carriers": "holes"}, "method": {"name": "Boltzmann equation at a constant relaxation time, on r²SCAN's bands with spin–orbit coupling", "program": "The DFT code and BoltzTraP2 26.3.1", "known_error": "In our only tests with gaps over 1 eV in r²SCAN, on three oxides and TiCoSb, whose gaps reach 2.2 eV, it fell short of all 14 measured coefficients, typically by a third. Our checks add no k-points between the lines that a note describes, so a value can occasionally be off by several times what they show, above all where many bands cross near an edge, as in a supercell."}, "notes": ["Each mass is that of one parabolic band with as many holes and the same conductivity or Seebeck coefficient.", "The values without an axis are for grains of all orientations side by side.", "While one sign of carrier conducts, the coefficient depends on how the relaxation time changes with energy, and not on its length. The second set of values has scattering in proportion to the density of states, which in doped crystals missed measurements by more, nearly always falling short, and sometimes had the wrong sign.", "Doping only moves the Fermi level in the static crystal's bands, which is crude at 10²¹ per cm³. Phonon drag and polarons are left out, and whether the crystal can be so doped or so heated isn't calculated.", "The remaining notes are on the crystal's structure and ground state.", "The gap in r²SCAN is typically 20 to 30% too narrow, by our tests."], "caution": "Some of these results are doubtful; see the notes after them.", "values": {"net_doping_per_cm3": [1e+18, 1e+19, 1e+20, 1e+21], "seebeck_coefficient_microvolt_per_K": {"300 K": [647, 449, 255, 94], "600 K": [738, 539, 343, 159], "900 K": [788, 589, 392, 200]}, "seebeck_coefficient_with_scattering_by_density_of_states_microvolt_per_K": {"300 K": [597, 399, 206, 49], "600 K": [679, 480, 284, 99], "900 K": [728, 530, 332, 140]}, "seebeck_coefficient_by_axis_microvolt_per_K": {"a": {"300 K": [null, null, null, 95], "600 K": [null, null, null, 157], "900 K": [null, null, null, 212]}, "b": {"300 K": [642, 444, 250, 92], "600 K": [745, 546, 350, 174], "900 K": [804, 606, 408, 219]}, "c": {"300 K": [647, 449, 255, 94], "600 K": [735, 537, 340, 154], "900 K": [781, 582, 385, 191]}}, "conductivity_over_relaxation_time_1e18_per_ohm_m_s": {"300 K": [0.011, 0.11, 1.1, 9.6], "600 K": [0.0091, 0.091, 0.9, 8.1], "900 K": [0.0071, 0.071, 0.71, 6.4]}, "conductivity_over_relaxation_time_by_axis_1e18_per_ohm_m_s": {"a": {"300 K": [null, null, null, 3.2], "600 K": [null, null, null, 2.6], "900 K": [null, null, null, 2.1]}, "b": {"300 K": [0.0066, 0.066, 0.65, 5.4], "600 K": [0.0055, 0.055, 0.54, 4.9], "900 K": [0.0045, 0.045, 0.45, 4.2]}, "c": {"300 K": [0.023, 0.23, 2.3, 20], "600 K": [0.019, 0.19, 1.9, 17], "900 K": [0.015, 0.15, 1.4, 13]}}, "fermi_level_below_the_valence_band_top_eV": {"300 K": [-0.13, -0.07, -0.01, 0.1], "600 K": [-0.32, -0.2, -0.08, 0.06], "900 K": [-0.54, -0.36, -0.18, 0.01]}, "conductivity_mass_in_electron_masses": {"300 K": [2.6, 2.6, 2.6, 3.0], "600 K": [3.1, 3.1, 3.1, 3.5], "900 K": [3.9, 4.0, 4.0, 4.4]}, "seebeck_mass_in_electron_masses": {"300 K": [3.3, 3.3, 3.3, 3.3], "600 K": [3.3, 3.3, 3.3, 3.3], "900 K": [3.3, 3.3, 3.2, 3.2]}, "highest_power_factor_over_relaxation_time_1e10_W_per_m_K2_s": {"300 K": 9.3, "600 K": 20, "900 K": 26}, "doping_at_that_power_factor_per_cm3": {"300 K": 4e+20, "600 K": 9e+20, "900 K": 1e+21}, "seebeck_coefficient_at_that_power_factor_microvolt_per_K": {"300 K": 145, "600 K": 164, "900 K": 200}, "gap_of_these_bands_eV": 3.19}, "structure": {"cell": {"a": 5.197, "b": 4.892, "c": 8.522}, "sites": [["Li", "4c", 0.25, 0, 0.1919], ["Sb", "4c", 0.25, 0, 0.5948], ["O", "4d", 0.5915, 0.25, 0.25], ["O", "8e", 0.0752, 0.2071, 0.4192]], "relaxed_in": "r²SCAN", "starting_structure": "a measured one from the Crystallography Open Database"}, "ground_state": {"method": "r²SCAN", "program": "dft", "energy_above_hull_meV_per_atom": 0, "magnetic_order": "none"}, "notes_on_the_results": {"notes": ["The bands have a gap of 3.19 eV, against a gap of 3.18 eV without spin–orbit coupling.", "Within 0.3 eV of their top, the valence bands have maxima at Γ (one valley).", "The sums count the calculated bands' states within 1.2 eV of the band edges, with BoltzTraP2's limit on the Fermi function's argument (fd._FD_XMAX) set to 60. For the second set, our script finds the mean squared velocity at each energy in bins of 0.005 meV, on up to eight randomly shifted k-meshes.", "BoltzTraP2 interpolated the bands from 393 k-points that symmetry leaves distinct, and misses further points near the edges by about 1 meV. The crystal's lattice planes lie up to 8.5 Å apart, so each k-point near a band edge was put on a line of 12 across the zone, at right angles to those planes. As a check, the sums were repeated with lines of half as many, and with a Fourier series that is smoother from one line to the next, each time with other random shifts. That changes the given tables of Seebeck coefficients and conductivities by 5% or less, with a coefficient's size taken as at least 86 μV/K and at most 500. Any that it changes by over 5%, or doesn't give, is null, as is an axis's coefficient wherever its conductivity is. So is any mass or power factor that rests on one, or itself changes by over 10%, or whose best doping isn't settled.", "The highest power factor is sought among the dopings of 10¹⁷ to 10²¹ per cm³ that give the coefficient the carriers' own sign, and leave the Fermi level within 0.5 eV of the gap. At 900 K it is still rising at one of those limits."]}, "run_times": {"this_property": ["r²SCAN+SOC single point with band energies, 3 runs (20 atoms, 48 k-points): from 22 s (bands at 29 k-points) to 35 s (bands at 72 k-points) on 16 vCPUs (Intel Xeon), summing to 81 s.", "r²SCAN+SOC single point with band energies, 2 runs (20 atoms, 48 k-points, bands at 140 k-points): 81 to 82 s each on 16 vCPUs (Intel Xeon).", "BoltzTraP2, band interpolation and Boltzmann transport, 3 runs (20 atoms, 14 bands): from 15 s (253 irreducible k-points) to 23 s (393 irreducible k-points) on 4 vCPUs (AMD EPYC), summing to 55 s.", "BoltzTraP2, band interpolation and search for valleys (20 atoms, 14 bands, 119 irreducible k-points): 2 s on 4 vCPUs (AMD EPYC).", "Together these used 69 vCPU-minutes."]}}